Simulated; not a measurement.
{"material": "Hf₃Ge₂ on diamond(110)", "family": "contacts to diamond", "design": {"semiconductor": "diamond", "face": "(110)", "contact": "Hf3Ge2", "termination": null}, "name": "Hf₃Ge₂ on diamond(110)", "semiconductor": "diamond", "semiconductor_face": "(110)", "contact": "Hf3Ge2", "contact_structure": "U₃Si₂ type", "contact_space_group": "P4/mbm", "spin": "none, so any magnetic order is left out", "terminating_element": null, "segregated_element": null, "method": "Periodic cells of alternating semiconductor and contact, each with two interfaces and its own orientation of the contact, which takes the strain. The learned potential PET-MAD chose each cell's endings and arrangement. Our DFT code then relaxed all but the semiconductor's middle in r²SCAN (PAW, 480 eV). A barrier joins r²SCAN's Fermi level to the bulk's HSE06 band edges through the electrostatic potential in that middle, with spin–orbit coupling in the valence edge. It and the interface energy are means of the cell's two interfaces. The interface energy is against the bulk semiconductor and the strained contact, whose strain energy is the learned potential's, at the chemical potentials given, which are in the middle of any range that is left free, and against the pure element for any added atoms. That with no reservoir has each cell at the potentials that favour it least, of those that the two crystals allow. A relaxation has settled once its forces are under 0.12 eV/Å and the next step promises under 0.03 eV, or once they are under 0.35 eV/Å and two steps have gained under 0.03 eV.", "check_against_measurements": {"summary": "This method failed its comparison with measurements on such contacts. Against published hole barriers of 38 contacts on bare or terminated diamond, it was 0.62 eV off (root mean square), and 0.31 eV too high on average. The difference between two contacts or terminations was 0.66 eV off, which ties with the 0.67 eV of predicting none. Compounds and interface energies are unchecked. That comparison came before terminated faces were made to keep their order, and a rerun of most of those cases was no better. The calculated gap is 5.30 eV, against a measured 5.47 (as quoted by Baumann and Nemanich, Journal of Applied Physics 83, 2072, 1998). So these values are this method's, and aren't known to be a real contact's.", "properties": {}}, "notes": ["every interface is clean and at 0 K; the search lets the outer 3 to 4 Å of each crystal mix, which for a reactive metal can take up most or all of the contact, as that may be only 11 Å thick", "the search is short and can miss the lowest arrangement, and the barriers have no image lowering or band bending", "the k-mesh is shifted to leave out the zone's centre, so states at a band's very edge aren't sampled; a negative barrier means that the Fermi level lies in the band, and its size is rough", "VASP supplied the band edges' small steps from the k-mesh to the true extrema, and the spin–orbit shift"], "electron_barrier_eV": 4.13, "hole_barrier_eV": 1.16, "hse06_band_gap_eV": 5.3, "interface_energy_J_per_m2": 3.5, "interface_energy_with_no_reservoir_J_per_m2": 3.68, "values_are": "means over the cells", "cells_without_a_result": 0, "barrier_standard_error_eV": 0.13, "barrier_standard_error_is": "from these cells' scatter", "chemical_potentials_against_the_elements_eV": {"C": 0.0, "Hf": -0.63, "Ge": -0.95}, "cells": [{"contact_face": "(001)", "contact_strains_percent": [6.1, 0.1], "area_angstrom2": 53.8, "formula": "C171Ge16Hf28", "electron_barrier_eV": 4.27, "hole_barrier_eV": 1.03, "interface_energy_J_per_m2": 3.35, "rough_electron_barriers_at_the_semiconductors_upper_and_lower_faces_from_the_field_in_its_middle_eV": [4.2, 4.34], "k_mesh": [4, 4, 1], "largest_force_eV_per_angstrom": 0.269, "relaxation_settled": true, "thickest_mixed_layer_angstrom": 0.0, "contact_atoms": 44, "contact_atoms_over_3.6_angstrom_from_the_semiconductors": 29, "structure_from_the_learned_potential": {"lattice_angstrom": [[0.0, 7.121, 0.0], [-7.553, 0.0, 0.0], [-0.192, -1.697, 34.466]], "species": ["Hf", "Ge", "Ge", "Ge", "Ge", "Hf", "Hf", "Hf", "Hf", "Hf", "C", "C", "C", "C", "C", "C", "C", "C", "C", "C", "C", "C", "C", "C", "C", "C", "C", "C", "C", "C", "C", "C", "C", "C", "C", "C", "C", "C", "C", "C", "C", "C", "C", "C", "C", "C", "C", "C", "C", "C", "C", "C", "C", "C", "C", "C", "C", "C", "C", "C", "C", "C", "C", "C", "C", "C", "C", "C", "C", "C", "C", "C", "C", "C", "C", "C", "C", "C", "C", "C", "C", "C", "C", "C", "C", "C", "C", "C", "C", "C", "C", "C", "C", "C", "C", "C", "C", "C", "C", "C", "C", "C", "C", "C", "C", "C", "C", "C", "C", "C", "C", "C", "C", "C", "C", "C", "C", "C", "C", "C", "C", "C", "C", "C", "C", "C", "C", "C", "C", "C", "C", "C", "C", "C", "C", "C", "C", "C", "C", "C", "C", "C", "C", "C", "C", "C", "C", "C", "C", "C", "C", "C", "C", "C", "C", "C", "C", "C", "C", "C", "C", "C", "C", "C", "C", "C", "C", "C", "C", "C", "C", "C", "C", "C", "C", "C", "C", "C", "C", "C", "C", "Hf", "Hf", "Hf", "Hf", "Hf", "Hf", "Ge", "Ge", "Ge", "Ge", "Hf", "Hf", "Hf", "Hf", "Ge", "Ge", "Ge", "Ge", "Hf", "Hf", "Hf", "Hf", "Hf", "Hf", "Ge", "Ge", "Ge", "Ge", "Hf", "Hf", "Hf", "Hf", "Hf", "Hf"], "cartesian_positions_angstrom": [[-5.524, 4.777, -10.767], [-0.702, 3.873, -10.623], [-4.477, 2.128, -10.592], [-2.789, 5.692, -10.564], [-6.41, 0.231, -10.515], [-1.662, 1.276, -10.506], [-6.691, 2.5, -8.84], [-0.685, 6.034, -8.802], [-3.444, 3.584, -8.59], [-3.848, 0.062, -8.57], [-1.384, 1.286, -8.448], [-1.28, 1.826, -7.007], [-3.787, 5.326, -6.972], [-5.046, 2.653, -6.955], [-3.781, 1.802, -6.96], [-2.52, 6.181, -6.931], [-5.04, 6.211, -6.928], [-6.316, 5.438, -6.903], [-7.55, 2.651, -6.867], [-2.534, 2.669, -6.857], [-6.303, 1.806, -6.852], [-1.264, 5.345, -6.855], [-7.555, 6.207, -6.81], [-6.296, 4.439, -5.716], [-1.262, 0.886, -5.694], [-5.04, 3.575, -5.692], [-0.003, 3.566, -5.673], [-3.775, 0.885, -5.687], [-2.51, 0.012, -5.684], [-6.284, 0.874, -5.666], [-3.779, 4.445, -5.672], [-5.029, 0.005, -5.667], [-1.266, 4.427, -5.66], [-0.005, 0.032, -5.65], [-2.524, 3.558, -5.652], [-1.256, 1.781, -4.421], [-6.297, 5.344, -4.416], [-5.037, 2.673, -4.415], [-3.777, 5.347, -4.411], [-3.778, 1.78, -4.416], [-2.519, 6.237, -4.413], [-6.288, 1.78, -4.403], [-5.036, 6.23, -4.41], [-7.55, 2.67, -4.404], [-1.266, 5.34, -4.406], [-7.56, 6.234, -4.4], [-2.515, 2.669, -4.403], [0.0, 0.0, -3.147], [-1.259, 4.451, -3.147], [0.0, 3.561, -3.147], [-1.259, 0.89, -3.147], [-5.036, 0.0, -3.147], [-6.294, 4.451, -3.147], [-5.036, 3.561, -3.147], [-6.294, 0.89, -3.147], [-2.518, 0.0, -3.147], [-3.777, 4.451, -3.147], [-2.518, 3.561, -3.147], [-3.777, 0.89, -3.147], [-6.294, 1.78, -1.888], [0.0, 6.231, -1.888], [-6.294, 5.341, -1.888], [0.0, 2.67, -1.888], [-3.777, 1.78, -1.888], [-5.036, 6.231, -1.888], [-3.777, 5.341, -1.888], [-5.036, 2.67, -1.888], [-1.259, 1.78, -1.888], [-2.518, 6.231, -1.888], [-1.259, 5.341, -1.888], [-2.518, 2.67, -1.888], [-5.036, 3.561, -0.629], [-6.294, 0.89, -0.629], [-5.036, 0.0, -0.629], [-6.294, 4.451, -0.629], [-2.518, 3.561, -0.629], [-3.777, 0.89, -0.629], [-2.518, 0.0, -0.629], [-3.777, 4.451, -0.629], [0.0, 3.561, -0.629], [-1.259, 0.89, -0.629], [0.0, 0.0, -0.629], [-1.259, 4.451, -0.629], [-3.777, 5.341, 0.629], [-5.036, 2.67, 0.629], [-3.777, 1.78, 0.629], [-5.036, 6.231, 0.629], [-1.259, 5.341, 0.629], [-2.518, 2.67, 0.629], [-1.259, 1.78, 0.629], [-2.518, 6.231, 0.629], [-6.294, 5.341, 0.629], [-7.553, 2.67, 0.629], [-6.294, 1.78, 0.629], [-7.553, 6.231, 0.629], [-2.518, 0.0, 1.888], [-3.777, 4.451, 1.888], [-2.518, 3.561, 1.888], [-3.777, 0.89, 1.888], [0.0, 0.0, 1.888], [-1.259, 4.451, 1.888], [0.0, 3.561, 1.888], [-1.259, 0.89, 1.888], [-5.036, 0.0, 1.888], [-6.294, 4.451, 1.888], [-5.036, 3.561, 1.888], [-6.294, 0.89, 1.888], [-1.259, 1.78, 3.147], [-2.518, 6.231, 3.147], [-1.259, 5.341, 3.147], [-2.518, 2.67, 3.147], [-6.294, 1.78, 3.147], [-7.553, 6.231, 3.147], [-6.294, 5.341, 3.147], [-7.553, 2.67, 3.147], [-3.777, 1.78, 3.147], [-5.036, 6.231, 3.147], [-3.777, 5.341, 3.147], [-5.036, 2.67, 3.147], [-1.253, 4.45, 4.402], [0.004, 0.003, 4.399], [-6.285, 0.886, 4.401], [-3.767, 0.896, 4.41], [0.004, 3.558, 4.401], [-2.514, 3.564, 4.407], [-1.258, 0.886, 4.404], [-5.022, 0.003, 4.404], [-6.29, 4.443, 4.403], [-2.516, -0.002, 4.412], [-3.772, 4.452, 4.407], [-5.028, 3.561, 4.411], [-1.252, 5.339, 5.655], [-6.295, 1.775, 5.656], [-7.553, 2.674, 5.659], [-1.253, 1.769, 5.668], [-3.77, 1.782, 5.671], [-7.545, 6.234, 5.654], [-3.774, 5.34, 5.668], [-5.031, 6.233, 5.667], [-2.508, 2.669, 5.666], [-6.287, 5.335, 5.661], [-2.514, 6.227, 5.671], [-5.033, 2.666, 5.671], [-1.262, 4.458, 6.905], [-6.284, 0.887, 6.902], [0.003, 3.57, 6.907], [-7.551, 0.002, 6.907], [-3.766, 4.459, 6.933], [-6.285, 4.45, 6.929], [-1.256, 0.892, 6.939], [-3.77, 0.895, 6.932], [-5.024, 0.001, 6.93], [-2.515, 3.56, 6.929], [-2.517, 0.002, 6.942], [-5.02, 3.566, 6.942], [-6.274, 1.797, 8.151], [-1.269, 5.362, 8.156], [-7.533, 2.662, 8.168], [-0.007, 6.224, 8.172], [-6.303, 5.355, 8.191], [-1.243, 1.801, 8.196], [-2.506, 2.664, 8.203], [-5.042, 6.222, 8.201], [-2.512, 6.23, 8.212], [-3.767, 1.782, 8.208], [-5.03, 2.666, 8.207], [-3.776, 5.344, 8.212], [-6.285, 0.858, 9.3], [-1.267, 4.421, 9.302], [-0.007, 3.609, 9.344], [-7.546, 0.05, 9.347], [-3.783, 0.874, 9.452], [-3.774, 4.431, 9.452], [-6.339, 4.468, 9.447], [-1.213, 0.911, 9.449], [-5.046, 0.031, 9.498], [-2.507, 3.595, 9.498], [-5.086, 3.572, 9.547], [-2.468, 0.017, 9.548], [-5.209, 2.995, 10.953], [-2.356, 6.558, 10.952], [-2.852, 1.87, 11.182], [-4.697, 5.427, 11.185], [-0.556, 4.374, 11.257], [-6.993, 0.818, 11.257], [-2.004, 6.607, 12.993], [-5.554, 3.044, 13.0], [-2.9, 4.024, 13.085], [-4.655, 0.462, 13.088], [-0.842, 2.153, 13.156], [-6.71, 5.716, 13.154], [-3.112, 1.878, 14.89], [-6.85, 0.718, 14.92], [-0.702, 4.281, 14.92], [-4.442, 5.436, 14.891], [-2.923, 4.039, 16.692], [-0.861, 2.111, 16.69], [-6.69, 5.671, 16.695], [-4.63, 0.478, 16.695], [-1.89, 6.639, 16.752], [-5.666, 3.077, 16.722], [-3.096, 1.894, 18.493], [-6.865, 0.712, 18.494], [-0.686, 4.26, 18.492], [-4.467, 5.443, 18.494], [-2.912, 4.04, 20.287], [-0.87, 2.118, 20.292], [-6.688, 5.67, 20.277], [-4.638, 0.476, 20.282], [-1.89, 6.639, 20.236], [-5.672, 3.071, 20.316], [-3.117, 1.891, 22.08], [-6.89, 0.686, 22.075], [-0.682, 4.307, 22.079], [-4.446, 5.446, 22.071]]}, "structure_relaxed_in_r2scan": {"lattice_angstrom": [[0.0, 7.121, 0.0], [-7.553, 0.0, 0.0], [-0.189, -1.697, 34.537]], "species": ["Hf", "Ge", "Ge", "Ge", "Ge", "Hf", "Hf", "Hf", "Hf", "Hf", "C", "C", "C", "C", "C", "C", "C", "C", "C", "C", "C", "C", "C", "C", "C", "C", "C", "C", "C", "C", "C", "C", "C", "C", "C", "C", "C", "C", "C", "C", "C", "C", "C", "C", "C", "C", "C", "C", "C", "C", "C", "C", "C", "C", "C", "C", "C", "C", "C", "C", "C", "C", "C", "C", "C", "C", "C", "C", "C", "C", "C", "C", "C", "C", "C", "C", "C", "C", "C", "C", "C", "C", "C", "C", "C", "C", "C", "C", "C", "C", "C", "C", "C", "C", "C", "C", "C", "C", "C", "C", "C", "C", "C", "C", "C", "C", "C", "C", "C", "C", "C", "C", "C", "C", "C", "C", "C", "C", "C", "C", "C", "C", "C", "C", "C", "C", "C", "C", "C", "C", "C", "C", "C", "C", "C", "C", "C", "C", "C", "C", "C", "C", "C", "C", "C", "C", "C", "C", "C", "C", "C", "C", "C", "C", "C", "C", "C", "C", "C", "C", "C", "C", "C", "C", "C", "C", "C", "C", "C", "C", "C", "C", "C", "C", "C", "C", "C", "C", "C", "C", "C", "Hf", "Hf", "Hf", "Hf", "Hf", "Hf", "Ge", "Ge", "Ge", "Ge", "Hf", "Hf", "Hf", "Hf", "Ge", "Ge", "Ge", "Ge", "Hf", "Hf", "Hf", "Hf", "Hf", "Hf", "Ge", "Ge", "Ge", "Ge", "Hf", "Hf", "Hf", "Hf", "Hf", "Hf"], "cartesian_positions_angstrom": [[-5.502, 4.79, -10.824], [-0.696, 3.908, -10.628], [-4.461, 2.17, -10.593], [-2.806, 5.735, -10.583], [-6.427, 0.229, -10.564], [-1.69, 1.28, -10.538], [-6.757, 2.467, -8.871], [-0.675, 6.089, -8.826], [-3.448, 3.634, -8.531], [-3.883, 0.095, -8.546], [-1.385, 1.287, -8.458], [-1.27, 1.83, -7.004], [-3.779, 5.335, -6.944], [-5.021, 2.662, -6.923], [-3.77, 1.799, -6.95], [-2.514, 6.199, -6.909], [-5.037, 6.191, -6.894], [-6.297, 5.444, -6.828], [-7.532, 2.654, -6.867], [-2.515, 2.641, -6.84], [-6.266, 1.815, -6.863], [-1.284, 5.336, -6.857], [-7.54, 6.185, -6.83], [-6.289, 4.424, -5.704], [-1.259, 0.888, -5.7], [-5.035, 3.566, -5.684], [-0.003, 3.569, -5.672], [-3.772, 0.887, -5.664], [-2.516, 0.02, -5.692], [-6.279, 0.885, -5.681], [-3.777, 4.44, -5.665], [-5.03, 0.014, -5.67], [-1.269, 4.428, -5.669], [0.0, 0.035, -5.676], [-2.519, 3.552, -5.648], [-1.257, 1.786, -4.422], [-6.294, 5.35, -4.41], [-5.035, 2.671, -4.405], [-3.777, 5.346, -4.413], [-3.775, 1.784, -4.407], [-2.513, 6.237, -4.411], [-6.29, 1.783, -4.4], [-5.036, 6.234, -4.41], [-7.546, 2.672, -4.406], [-1.261, 5.34, -4.405], [-7.555, 6.238, -4.412], [-2.518, 2.67, -4.391], [0.0, 0.0, -3.147], [-1.259, 4.451, -3.147], [0.0, 3.561, -3.147], [-1.259, 0.89, -3.147], [-5.036, 0.0, -3.147], [-6.294, 4.451, -3.147], [-5.036, 3.561, -3.147], [-6.294, 0.89, -3.147], [-2.518, 0.0, -3.147], [-3.777, 4.451, -3.147], [-2.518, 3.561, -3.147], [-3.777, 0.89, -3.147], [-6.294, 1.78, -1.888], [0.0, 6.231, -1.888], [-6.294, 5.341, -1.888], [0.0, 2.67, -1.888], [-3.777, 1.78, -1.888], [-5.036, 6.231, -1.888], [-3.777, 5.341, -1.888], [-5.036, 2.67, -1.888], [-1.259, 1.78, -1.888], [-2.518, 6.231, -1.888], [-1.259, 5.341, -1.888], [-2.518, 2.67, -1.888], [-5.036, 3.561, -0.629], [-6.294, 0.89, -0.629], [-5.036, 0.0, -0.629], [-6.294, 4.451, -0.629], [-2.518, 3.561, -0.629], [-3.777, 0.89, -0.629], [-2.518, 0.0, -0.629], [-3.777, 4.451, -0.629], [0.0, 3.561, -0.629], [-1.259, 0.89, -0.629], [0.0, 0.0, -0.629], [-1.259, 4.451, -0.629], [-3.777, 5.341, 0.629], [-5.036, 2.67, 0.629], [-3.777, 1.78, 0.629], [-5.036, 6.231, 0.629], [-1.259, 5.341, 0.629], [-2.518, 2.67, 0.629], [-1.259, 1.78, 0.629], [-2.518, 6.231, 0.629], [-6.294, 5.341, 0.629], [-7.553, 2.67, 0.629], [-6.294, 1.78, 0.629], [-7.553, 6.231, 0.629], [-2.518, 0.0, 1.888], [-3.777, 4.451, 1.888], [-2.518, 3.561, 1.888], [-3.777, 0.89, 1.888], [0.0, 0.0, 1.888], [-1.259, 4.451, 1.888], [0.0, 3.561, 1.888], [-1.259, 0.89, 1.888], [-5.036, 0.0, 1.888], [-6.294, 4.451, 1.888], [-5.036, 3.561, 1.888], [-6.294, 0.89, 1.888], [-1.259, 1.78, 3.147], [-2.518, 6.231, 3.147], [-1.259, 5.341, 3.147], [-2.518, 2.67, 3.147], [-6.294, 1.78, 3.147], [-7.553, 6.231, 3.147], [-6.294, 5.341, 3.147], [-7.553, 2.67, 3.147], [-3.777, 1.78, 3.147], [-5.036, 6.231, 3.147], [-3.777, 5.341, 3.147], [-5.036, 2.67, 3.147], [-1.262, 4.448, 4.398], [-0.001, -0.001, 4.406], [-6.294, 0.888, 4.399], [-3.782, 0.889, 4.407], [-0.003, 3.557, 4.404], [-2.518, 3.558, 4.407], [-1.262, 0.887, 4.405], [-5.039, -0.005, 4.41], [-6.298, 4.448, 4.405], [-2.521, -0.001, 4.41], [-3.777, 4.45, 4.406], [-5.038, 3.561, 4.412], [-1.259, 5.335, 5.654], [-6.296, 1.776, 5.657], [-7.553, 2.666, 5.661], [-1.26, 1.775, 5.667], [-3.774, 1.781, 5.668], [-7.555, 6.229, 5.663], [-3.779, 5.341, 5.669], [-5.038, 6.225, 5.668], [-2.517, 2.666, 5.664], [-6.297, 5.336, 5.669], [-2.518, 6.226, 5.669], [-5.036, 2.664, 5.669], [-1.265, 4.445, 6.904], [-6.291, 0.886, 6.905], [0.0, 3.558, 6.916], [-7.558, 0.0, 6.919], [-3.775, 4.448, 6.92], [-6.297, 4.447, 6.931], [-1.261, 0.889, 6.93], [-3.783, 0.889, 6.919], [-5.036, -0.003, 6.933], [-2.522, 3.557, 6.931], [-2.524, 0.005, 6.941], [-5.034, 3.561, 6.943], [-6.287, 1.788, 8.176], [-1.276, 5.349, 8.171], [-7.552, 2.651, 8.182], [-0.009, 6.213, 8.183], [-6.301, 5.35, 8.199], [-1.259, 1.788, 8.201], [-2.517, 2.65, 8.19], [-5.04, 6.21, 8.19], [-2.524, 6.219, 8.194], [-3.776, 1.778, 8.2], [-5.037, 2.655, 8.198], [-3.783, 5.338, 8.201], [-6.269, 0.838, 9.314], [-1.289, 4.4, 9.31], [-0.004, 3.592, 9.367], [-7.557, 0.029, 9.367], [-3.79, 0.852, 9.406], [-3.771, 4.413, 9.406], [-6.335, 4.445, 9.42], [-1.225, 0.886, 9.422], [-5.027, 0.018, 9.472], [-2.531, 3.583, 9.475], [-5.082, 3.57, 9.525], [-2.478, 0.009, 9.521], [-5.182, 2.958, 10.93], [-2.374, 6.522, 10.927], [-2.916, 1.882, 11.162], [-4.644, 5.446, 11.165], [-0.515, 4.506, 11.272], [-7.06, 0.946, 11.27], [-1.986, 6.645, 13.012], [-5.582, 3.084, 13.019], [-2.874, 4.041, 13.104], [-4.696, 0.48, 13.098], [-0.876, 2.213, 13.178], [-6.691, 5.771, 13.176], [-3.145, 1.902, 14.902], [-6.878, 0.774, 14.962], [-0.695, 4.341, 14.965], [-4.422, 5.467, 14.911], [-2.919, 4.059, 16.713], [-0.894, 2.153, 16.723], [-6.684, 5.718, 16.728], [-4.652, 0.507, 16.714], [-1.898, 6.67, 16.794], [-5.675, 3.108, 16.771], [-3.141, 1.907, 18.533], [-6.899, 0.755, 18.53], [-0.658, 4.302, 18.536], [-4.427, 5.464, 18.526], [-2.909, 4.059, 20.334], [-0.888, 2.139, 20.34], [-6.679, 5.711, 20.316], [-4.658, 0.501, 20.326], [-1.899, 6.666, 20.234], [-5.679, 3.099, 20.361], [-3.141, 1.901, 22.132], [-6.899, 0.721, 22.122], [-0.645, 4.321, 22.101], [-4.452, 5.463, 22.11]]}}, {"contact_face": "(100)", "contact_strains_percent": [6.1, -3.8], "area_angstrom2": 53.8, "formula": "C168Ge16Hf24", "electron_barrier_eV": 4.27, "hole_barrier_eV": 1.03, "interface_energy_J_per_m2": 3.48, "k_mesh": [4, 4, 1], "largest_force_eV_per_angstrom": 0.164, "relaxation_settled": true, "thickest_mixed_layer_angstrom": 0.0, "contact_atoms": 40, "contact_atoms_over_3.6_angstrom_from_the_semiconductors": 24, "structure_from_the_learned_potential": {"lattice_angstrom": [[0.0, 7.121, 0.0], [-7.553, 0.0, 0.0], [1.242, 2.253, 32.233]], "species": ["Hf", "Hf", "Ge", "Ge", "Hf", "Hf", "Hf", "Hf", "Ge", "Ge", "C", "C", "C", "C", "C", "C", "C", "C", "C", "C", "C", "C", "C", "C", "C", "C", "C", "C", "C", "C", "C", "C", "C", "C", "C", "C", "C", "C", "C", "C", "C", "C", "C", "C", "C", "C", "C", "C", "C", "C", "C", "C", "C", "C", "C", "C", "C", "C", "C", "C", "C", "C", "C", "C", "C", "C", "C", "C", "C", "C", "C", "C", "C", "C", "C", "C", "C", "C", "C", "C", "C", "C", "C", "C", "C", "C", "C", "C", "C", "C", "C", "C", "C", "C", "C", "C", "C", "C", "C", "C", "C", "C", "C", "C", "C", "C", "C", "C", "C", "C", "C", "C", "C", "C", "C", "C", "C", "C", "C", "C", "C", "C", "C", "C", "C", "C", "C", "C", "C", "C", "C", "C", "C", "C", "C", "C", "C", "C", "C", "C", "C", "C", "C", "C", "C", "C", "C", "C", "C", "C", "C", "C", "C", "C", "C", "C", "C", "C", "C", "C", "C", "C", "C", "C", "C", "C", "C", "C", "C", "C", "C", "C", "C", "C", "C", "C", "C", "C", "Ge", "Ge", "Hf", "Hf", "Hf", "Hf", "Ge", "Ge", "Hf", "Hf", "Hf", "Hf", "Ge", "Ge", "Hf", "Hf", "Ge", "Ge", "Hf", "Hf", "Hf", "Hf", "Ge", "Ge", "Hf", "Hf", "Ge", "Ge", "Hf", "Hf"], "cartesian_positions_angstrom": [[-2.388, 1.98, -12.154], [-2.388, 5.54, -12.154], [-0.272, 3.73, -11.812], [-0.272, 0.17, -11.812], [-5.019, 4.005, -10.376], [-5.019, 0.444, -10.374], [-0.083, 5.426, -9.783], [-0.084, 1.864, -9.781], [-2.898, 2.216, -9.637], [-2.897, 5.776, -9.638], [-6.281, 4.43, -8.218], [-6.282, 0.868, -8.216], [-0.013, 0.008, -8.214], [-0.013, 3.57, -8.216], [-5.028, 3.605, -8.187], [-5.029, 0.041, -8.184], [-3.757, 0.865, -8.155], [-3.755, 4.427, -8.161], [-1.278, 0.841, -8.146], [-1.275, 4.406, -8.148], [-2.522, 3.552, -8.114], [-2.526, 7.108, -8.113], [-5.031, 6.225, -6.962], [-5.031, 2.666, -6.966], [-6.288, 1.797, -6.954], [-6.287, 5.354, -6.953], [-0.006, 2.655, -6.94], [-7.556, 6.214, -6.94], [-3.778, 5.35, -6.92], [-3.777, 1.791, -6.916], [-1.27, 1.77, -6.91], [-1.268, 5.329, -6.91], [-2.521, 2.654, -6.892], [-2.521, 6.211, -6.888], [-6.292, 0.89, -5.685], [0.002, 3.556, -5.675], [-5.04, 3.552, -5.677], [-6.293, 4.447, -5.682], [-5.039, 7.117, -5.677], [-7.55, 7.118, -5.676], [-3.785, 4.442, -5.664], [-3.785, 0.882, -5.662], [-2.519, -0.001, -5.648], [-1.256, 0.878, -5.656], [-1.258, 4.439, -5.654], [-2.521, 3.556, -5.646], [-5.037, 2.666, -4.408], [-7.552, 2.667, -4.408], [-6.294, 5.34, -4.413], [-6.295, 1.778, -4.413], [-5.037, 6.229, -4.41], [-2.518, 6.228, -4.396], [-7.55, 6.229, -4.409], [-3.778, 5.339, -4.407], [-3.777, 1.777, -4.407], [-1.256, 1.774, -4.405], [-1.256, 5.338, -4.404], [-2.516, 2.666, -4.394], [0.0, 0.0, -3.147], [-1.259, 4.451, -3.147], [0.0, 3.561, -3.147], [-1.259, 0.89, -3.147], [-5.036, 0.0, -3.147], [-6.294, 4.451, -3.147], [-5.036, 3.561, -3.147], [-6.294, 0.89, -3.147], [-2.518, 0.0, -3.147], [-3.777, 4.451, -3.147], [-2.518, 3.561, -3.147], [-3.777, 0.89, -3.147], [-6.294, 1.78, -1.888], [0.0, 6.231, -1.888], [-6.294, 5.341, -1.888], [0.0, 2.67, -1.888], [-3.777, 1.78, -1.888], [-5.036, 6.231, -1.888], [-3.777, 5.341, -1.888], [-5.036, 2.67, -1.888], [-1.259, 1.78, -1.888], [-2.518, 6.231, -1.888], [-1.259, 5.341, -1.888], [-2.518, 2.67, -1.888], [-5.036, 3.561, -0.629], [-6.294, 0.89, -0.629], [-5.036, 0.0, -0.629], [-6.294, 4.451, -0.629], [-2.518, 3.561, -0.629], [-3.777, 0.89, -0.629], [-2.518, 0.0, -0.629], [-3.777, 4.451, -0.629], [0.0, 3.561, -0.629], [-1.259, 0.89, -0.629], [0.0, 0.0, -0.629], [-1.259, 4.451, -0.629], [-3.777, 5.341, 0.629], [-5.036, 2.67, 0.629], [-3.777, 1.78, 0.629], [-5.036, 6.231, 0.629], [-1.259, 5.341, 0.629], [-2.518, 2.67, 0.629], [-1.259, 1.78, 0.629], [-2.518, 6.231, 0.629], [-6.294, 5.341, 0.629], [-7.553, 2.67, 0.629], [-6.294, 1.78, 0.629], [-7.553, 6.231, 0.629], [-2.518, 0.0, 1.888], [-3.777, 4.451, 1.888], [-2.518, 3.561, 1.888], [-3.777, 0.89, 1.888], [0.0, 0.0, 1.888], [-1.259, 4.451, 1.888], [0.0, 3.561, 1.888], [-1.259, 0.89, 1.888], [-5.036, 0.0, 1.888], [-6.294, 4.451, 1.888], [-5.036, 3.561, 1.888], [-6.294, 0.89, 1.888], [-1.259, 1.78, 3.147], [-2.518, 6.231, 3.147], [-1.259, 5.341, 3.147], [-2.518, 2.67, 3.147], [-6.294, 1.78, 3.147], [-7.553, 6.231, 3.147], [-6.294, 5.341, 3.147], [-7.553, 2.67, 3.147], [-3.777, 1.78, 3.147], [-5.036, 6.231, 3.147], [-3.777, 5.341, 3.147], [-5.036, 2.67, 3.147], [-3.774, 4.453, 4.403], [-5.038, 3.566, 4.398], [-6.3, 4.454, 4.404], [-5.04, 0.005, 4.398], [-6.302, 0.894, 4.406], [-3.776, 0.894, 4.406], [-2.519, 0.001, 4.406], [-2.516, 3.56, 4.412], [-1.262, 4.453, 4.413], [-0.005, -0.0, 4.407], [-0.005, 3.562, 4.411], [-1.262, 0.894, 4.419], [-5.032, 6.232, 5.647], [-5.039, 2.67, 5.645], [-3.774, 5.344, 5.657], [-3.78, 1.784, 5.663], [-6.296, 5.341, 5.669], [-6.301, 1.779, 5.672], [-2.515, 6.226, 5.666], [-2.521, 2.668, 5.677], [0.0, 6.231, 5.674], [-7.555, 2.672, 5.677], [-1.254, 5.336, 5.689], [-1.258, 1.779, 5.696], [-5.036, 0.008, 6.899], [-5.035, 3.572, 6.89], [-3.782, 0.892, 6.918], [-3.784, 4.453, 6.909], [-6.296, 4.43, 6.924], [-6.296, 0.866, 6.923], [-2.517, 0.004, 6.935], [-2.522, 3.568, 6.944], [-1.254, 4.429, 6.959], [-1.251, 0.866, 6.961], [-7.551, 7.112, 6.969], [-7.551, 3.554, 6.972], [-5.039, 6.231, 8.123], [-5.04, 2.677, 8.117], [-3.79, 5.377, 8.145], [-3.79, 1.823, 8.148], [-6.273, 5.351, 8.168], [-6.272, 1.795, 8.162], [-7.547, 6.176, 8.19], [-7.55, 2.611, 8.189], [-2.53, 6.215, 8.214], [-2.527, 2.654, 8.217], [-1.249, 5.355, 8.221], [-1.25, 1.79, 8.222], [-5.429, 0.434, 9.649], [-5.428, 3.994, 9.65], [-2.606, 4.356, 9.784], [-2.607, 0.795, 9.784], [-7.546, 5.778, 10.379], [-7.547, 2.216, 10.378], [-2.81, 2.486, 11.813], [-2.81, 6.046, 11.813], [-4.92, 4.234, 12.162], [-4.92, 0.674, 12.162], [-1.22, 4.234, 13.131], [-1.22, 0.673, 13.131], [-6.604, 6.006, 13.249], [-6.604, 2.445, 13.249], [-3.764, 6.018, 14.415], [-3.764, 2.457, 14.415], [-1.057, 6.017, 15.29], [-1.057, 2.456, 15.29], [-6.368, 4.229, 15.473], [-6.368, 0.668, 15.473], [-2.59, 4.239, 16.764], [-2.59, 0.678, 16.764], [-4.835, 6.015, 16.947], [-4.835, 2.455, 16.947], [0.008, 6.009, 17.821], [0.008, 2.448, 17.821], [-2.824, 6.024, 18.984], [-2.824, 2.463, 18.985], [-4.993, 4.235, 19.107], [-4.993, 0.675, 19.106]]}, "structure_relaxed_in_r2scan": {"lattice_angstrom": [[0.0, 7.121, 0.0], [-7.553, 0.0, 0.0], [1.236, 2.171, 32.235]], "species": ["Hf", "Hf", "Ge", "Ge", "Hf", "Hf", "Hf", "Hf", "Ge", "Ge", "C", "C", "C", "C", "C", "C", "C", "C", "C", "C", "C", "C", "C", "C", "C", "C", "C", "C", "C", "C", "C", "C", "C", "C", "C", "C", "C", "C", "C", "C", "C", "C", "C", "C", "C", "C", "C", "C", "C", "C", "C", "C", "C", "C", "C", "C", "C", "C", "C", "C", "C", "C", "C", "C", "C", "C", "C", "C", "C", "C", "C", "C", "C", "C", "C", "C", "C", "C", "C", "C", "C", "C", "C", "C", "C", "C", "C", "C", "C", "C", "C", "C", "C", "C", "C", "C", "C", "C", "C", "C", "C", "C", "C", "C", "C", "C", "C", "C", "C", "C", "C", "C", "C", "C", "C", "C", "C", "C", "C", "C", "C", "C", "C", "C", "C", "C", "C", "C", "C", "C", "C", "C", "C", "C", "C", "C", "C", "C", "C", "C", "C", "C", "C", "C", "C", "C", "C", "C", "C", "C", "C", "C", "C", "C", "C", "C", "C", "C", "C", "C", "C", "C", "C", "C", "C", "C", "C", "C", "C", "C", "C", "C", "C", "C", "C", "C", "C", "C", "Ge", "Ge", "Hf", "Hf", "Hf", "Hf", "Ge", "Ge", "Hf", "Hf", "Hf", "Hf", "Ge", "Ge", "Hf", "Hf", "Ge", "Ge", "Hf", "Hf", "Hf", "Hf", "Ge", "Ge", "Hf", "Hf", "Ge", "Ge", "Hf", "Hf"], "cartesian_positions_angstrom": [[-2.34, 2.048, -12.127], [-2.34, 5.609, -12.127], [-0.205, 3.77, -11.779], [-0.205, 0.21, -11.779], [-5.005, 4.013, -10.423], [-5.005, 0.452, -10.422], [-0.106, 5.426, -9.714], [-0.106, 1.866, -9.713], [-2.936, 2.189, -9.582], [-2.936, 5.75, -9.581], [-6.27, 4.42, -8.212], [-6.271, 0.86, -8.21], [-0.004, 0.023, -8.21], [-0.003, 3.584, -8.211], [-5.01, 3.6, -8.2], [-5.011, 0.039, -8.198], [-3.747, 0.875, -8.144], [-3.746, 4.433, -8.147], [-1.302, 0.829, -8.129], [-1.302, 4.39, -8.13], [-2.535, 3.535, -8.11], [-2.537, 7.096, -8.105], [-5.026, 6.228, -6.962], [-5.026, 2.67, -6.963], [-6.282, 1.796, -6.968], [-6.284, 5.356, -6.97], [-0.001, 2.66, -6.936], [-7.556, 6.22, -6.934], [-3.775, 5.345, -6.912], [-3.774, 1.788, -6.91], [-1.27, 1.773, -6.91], [-1.272, 5.333, -6.912], [-2.521, 2.656, -6.882], [-2.524, 6.214, -6.879], [-6.288, 0.892, -5.683], [0.003, 3.562, -5.678], [-5.038, 3.561, -5.678], [-6.29, 4.453, -5.684], [-5.037, 7.122, -5.679], [-7.548, 7.124, -5.678], [-3.78, 4.444, -5.659], [-3.78, 0.885, -5.658], [-2.516, -0.002, -5.644], [-1.256, 0.885, -5.65], [-1.256, 4.447, -5.652], [-2.515, 3.558, -5.644], [-5.038, 2.669, -4.412], [-7.549, 2.67, -4.409], [-6.294, 5.34, -4.415], [-6.294, 1.78, -4.415], [-5.038, 6.229, -4.412], [-2.517, 6.228, -4.396], [-7.55, 6.231, -4.41], [-3.779, 5.34, -4.404], [-3.78, 1.78, -4.404], [-1.256, 1.781, -4.402], [-1.255, 5.341, -4.401], [-2.518, 2.668, -4.396], [0.0, 0.0, -3.147], [-1.259, 4.451, -3.147], [0.0, 3.561, -3.147], [-1.259, 0.89, -3.147], [-5.036, 0.0, -3.147], [-6.294, 4.451, -3.147], [-5.036, 3.561, -3.147], [-6.294, 0.89, -3.147], [-2.518, 0.0, -3.147], [-3.777, 4.451, -3.147], [-2.518, 3.561, -3.147], [-3.777, 0.89, -3.147], [-6.294, 1.78, -1.888], [0.0, 6.231, -1.888], [-6.294, 5.341, -1.888], [0.0, 2.67, -1.888], [-3.777, 1.78, -1.888], [-5.036, 6.231, -1.888], [-3.777, 5.341, -1.888], [-5.036, 2.67, -1.888], [-1.259, 1.78, -1.888], [-2.518, 6.231, -1.888], [-1.259, 5.341, -1.888], [-2.518, 2.67, -1.888], [-5.036, 3.561, -0.629], [-6.294, 0.89, -0.629], [-5.036, 0.0, -0.629], [-6.294, 4.451, -0.629], [-2.518, 3.561, -0.629], [-3.777, 0.89, -0.629], [-2.518, 0.0, -0.629], [-3.777, 4.451, -0.629], [0.0, 3.561, -0.629], [-1.259, 0.89, -0.629], [0.0, 0.0, -0.629], [-1.259, 4.451, -0.629], [-3.777, 5.341, 0.629], [-5.036, 2.67, 0.629], [-3.777, 1.78, 0.629], [-5.036, 6.231, 0.629], [-1.259, 5.341, 0.629], [-2.518, 2.67, 0.629], [-1.259, 1.78, 0.629], [-2.518, 6.231, 0.629], [-6.294, 5.341, 0.629], [-7.553, 2.67, 0.629], [-6.294, 1.78, 0.629], [-7.553, 6.231, 0.629], [-2.518, 0.0, 1.888], [-3.777, 4.451, 1.888], [-2.518, 3.561, 1.888], [-3.777, 0.89, 1.888], [0.0, 0.0, 1.888], [-1.259, 4.451, 1.888], [0.0, 3.561, 1.888], [-1.259, 0.89, 1.888], [-5.036, 0.0, 1.888], [-6.294, 4.451, 1.888], [-5.036, 3.561, 1.888], [-6.294, 0.89, 1.888], [-1.259, 1.78, 3.147], [-2.518, 6.231, 3.147], [-1.259, 5.341, 3.147], [-2.518, 2.67, 3.147], [-6.294, 1.78, 3.147], [-7.553, 6.231, 3.147], [-6.294, 5.341, 3.147], [-7.553, 2.67, 3.147], [-3.777, 1.78, 3.147], [-5.036, 6.231, 3.147], [-3.777, 5.341, 3.147], [-5.036, 2.67, 3.147], [-3.775, 4.451, 4.401], [-5.037, 3.564, 4.396], [-6.3, 4.451, 4.404], [-5.036, 0.001, 4.397], [-6.298, 0.888, 4.403], [-3.774, 0.888, 4.4], [-2.513, -0.0, 4.409], [-2.516, 3.561, 4.409], [-1.261, 4.451, 4.415], [-0.003, 0.0, 4.412], [-0.005, 3.562, 4.413], [-1.258, 0.89, 4.415], [-5.034, 6.228, 5.642], [-5.037, 2.669, 5.641], [-3.773, 5.342, 5.654], [-3.775, 1.784, 5.65], [-6.301, 5.344, 5.66], [-6.302, 1.782, 5.658], [-2.515, 6.23, 5.678], [-2.515, 2.667, 5.676], [-0.006, 6.228, 5.677], [-7.558, 2.667, 5.678], [-1.256, 5.336, 5.686], [-1.256, 1.775, 5.685], [-5.046, 0.013, 6.877], [-5.044, 3.573, 6.877], [-3.795, 0.896, 6.91], [-3.792, 4.455, 6.914], [-6.296, 4.441, 6.912], [-6.299, 0.88, 6.91], [-2.526, 0.008, 6.938], [-2.524, 3.567, 6.935], [-1.251, 4.43, 6.97], [-1.252, 0.869, 6.968], [-7.549, 7.116, 6.962], [-7.547, 3.558, 6.963], [-5.056, 6.254, 8.105], [-5.058, 2.693, 8.105], [-3.822, 5.399, 8.132], [-3.824, 1.838, 8.131], [-6.265, 5.354, 8.146], [-6.266, 1.791, 8.144], [-7.53, 6.187, 8.2], [-7.53, 2.625, 8.198], [-2.523, 6.203, 8.211], [-2.524, 2.642, 8.211], [-1.237, 5.366, 8.211], [-1.238, 1.805, 8.21], [-5.462, 0.476, 9.581], [-5.462, 4.037, 9.58], [-2.63, 4.36, 9.715], [-2.631, 0.8, 9.714], [-7.533, 5.779, 10.424], [-7.533, 2.218, 10.423], [-2.739, 2.458, 11.78], [-2.739, 6.018, 11.78], [-4.874, 4.181, 12.126], [-4.874, 0.62, 12.126], [-1.167, 4.2, 13.086], [-1.167, 0.639, 13.085], [-6.525, 5.966, 13.28], [-6.525, 2.405, 13.28], [-3.696, 5.978, 14.407], [-3.696, 2.418, 14.407], [-0.952, 5.983, 15.262], [-0.952, 2.422, 15.262], [-6.257, 4.196, 15.493], [-6.257, 0.635, 15.493], [-2.481, 4.205, 16.743], [-2.481, 0.644, 16.743], [-4.729, 5.978, 16.973], [-4.729, 2.418, 16.973], [0.078, 5.982, 17.828], [0.078, 2.422, 17.828], [-2.755, 5.995, 18.956], [-2.755, 2.435, 18.956], [-4.951, 4.2, 19.15], [-4.951, 0.64, 19.15]]}}, {"contact_face": "(100)", "contact_strains_percent": [2.0, 0.1], "area_angstrom2": 53.8, "formula": "C170Ge15Hf24", "electron_barrier_eV": 3.87, "hole_barrier_eV": 1.43, "interface_energy_J_per_m2": 3.68, "rough_electron_barriers_at_the_semiconductors_upper_and_lower_faces_from_the_field_in_its_middle_eV": [3.94, 3.8], "k_mesh": [4, 4, 1], "largest_force_eV_per_angstrom": 0.308, "relaxation_settled": true, "thickest_mixed_layer_angstrom": 0.0, "contact_atoms": 39, "contact_atoms_over_3.6_angstrom_from_the_semiconductors": 26, "structure_from_the_learned_potential": {"lattice_angstrom": [[0.0, 7.121, 0.0], [-7.553, 0.0, 0.0], [3.744, 1.697, 32.09]], "species": ["Hf", "Ge", "Hf", "Ge", "Hf", "Hf", "Hf", "Hf", "Ge", "C", "C", "C", "C", "C", "C", "C", "C", "C", "C", "C", "C", "C", "C", "C", "C", "C", "C", "C", "C", "C", "C", "C", "C", "C", "C", "C", "C", "C", "C", "C", "C", "C", "C", "C", "C", "C", "C", "C", "C", "C", "C", "C", "C", "C", "C", "C", "C", "C", "C", "C", "C", "C", "C", "C", "C", "C", "C", "C", "C", "C", "C", "C", "C", "C", "C", "C", "C", "C", "C", "C", "C", "C", "C", "C", "C", "C", "C", "C", "C", "C", "C", "C", "C", "C", "C", "C", "C", "C", "C", "C", "C", "C", "C", "C", "C", "C", "C", "C", "C", "C", "C", "C", "C", "C", "C", "C", "C", "C", "C", "C", "C", "C", "C", "C", "C", "C", "C", "C", "C", "C", "C", "C", "C", "C", "C", "C", "C", "C", "C", "C", "C", "C", "C", "C", "C", "C", "C", "C", "C", "C", "C", "C", "C", "C", "C", "C", "C", "C", "C", "C", "C", "C", "C", "C", "C", "C", "C", "C", "C", "C", "C", "C", "C", "C", "C", "C", "C", "C", "C", "Ge", "Ge", "Hf", "Hf", "Hf", "Hf", "Ge", "Ge", "Hf", "Hf", "Hf", "Hf", "Ge", "Ge", "Hf", "Hf", "Ge", "Ge", "Hf", "Hf", "Hf", "Hf", "Ge", "Ge", "Hf", "Hf", "Ge", "Ge", "Hf", "Hf"], "cartesian_positions_angstrom": [[-4.409, 1.508, -12.15], [-2.515, 6.638, -11.823], [-0.542, 1.587, -11.717], [-6.279, 6.598, -11.556], [-6.231, 3.903, -10.532], [-2.337, 3.827, -10.322], [-0.878, 6.307, -9.81], [-4.159, 6.256, -9.785], [-4.322, 2.098, -9.661], [-0.197, 2.692, -9.563], [-1.056, 1.609, -9.53], [-0.011, 3.57, -8.252], [-6.284, 4.431, -8.241], [-1.284, 4.453, -8.227], [-3.759, 4.45, -8.218], [-5.022, 3.586, -8.192], [-1.277, 0.917, -8.187], [-2.539, 0.03, -8.198], [-2.529, 3.604, -8.134], [-3.814, 0.886, -8.118], [-7.531, 0.061, -8.074], [-5.07, 0.05, -8.056], [-6.3, 0.785, -7.98], [-6.296, 5.332, -6.952], [-7.555, 2.671, -6.95], [-1.271, 1.808, -6.926], [-1.269, 5.356, -6.938], [-6.296, 1.827, -6.933], [-3.777, 5.361, -6.924], [-5.035, 2.675, -6.924], [-2.525, 6.247, -6.938], [-2.526, 2.68, -6.932], [-7.555, 6.216, -6.898], [-3.776, 1.8, -6.899], [-5.042, 6.209, -6.887], [-7.558, 3.559, -5.677], [-6.299, 4.443, -5.678], [-1.262, 0.889, -5.669], [-1.267, 4.449, -5.676], [-5.038, 3.563, -5.663], [-3.776, 4.45, -5.67], [-2.518, -0.001, -5.661], [-2.523, 3.558, -5.656], [-3.778, 0.886, -5.652], [-7.557, 7.108, -5.64], [-5.042, 7.108, -5.636], [-6.3, 0.878, -5.649], [-7.555, 2.665, -4.409], [-1.263, 5.336, -4.408], [-1.262, 1.781, -4.409], [-6.294, 5.337, -4.408], [-3.78, 1.779, -4.401], [-6.296, 1.779, -4.406], [-2.519, 6.23, -4.402], [-5.038, 2.667, -4.403], [-3.777, 5.339, -4.406], [-2.521, 2.668, -4.399], [-7.556, 6.223, -4.391], [-5.037, 6.228, -4.39], [0.0, 0.0, -3.147], [-1.259, 4.451, -3.147], [0.0, 3.561, -3.147], [-1.259, 0.89, -3.147], [-5.036, 0.0, -3.147], [-6.294, 4.451, -3.147], [-5.036, 3.561, -3.147], [-6.294, 0.89, -3.147], [-2.518, 0.0, -3.147], [-3.777, 4.451, -3.147], [-2.518, 3.561, -3.147], [-3.777, 0.89, -3.147], [-6.294, 1.78, -1.888], [0.0, 6.231, -1.888], [-6.294, 5.341, -1.888], [0.0, 2.67, -1.888], [-3.777, 1.78, -1.888], [-5.036, 6.231, -1.888], [-3.777, 5.341, -1.888], [-5.036, 2.67, -1.888], [-1.259, 1.78, -1.888], [-2.518, 6.231, -1.888], [-1.259, 5.341, -1.888], [-2.518, 2.67, -1.888], [-5.036, 3.561, -0.629], [-6.294, 0.89, -0.629], [-5.036, 0.0, -0.629], [-6.294, 4.451, -0.629], [-2.518, 3.561, -0.629], [-3.777, 0.89, -0.629], [-2.518, 0.0, -0.629], [-3.777, 4.451, -0.629], [0.0, 3.561, -0.629], [-1.259, 0.89, -0.629], [0.0, 0.0, -0.629], [-1.259, 4.451, -0.629], [-3.777, 5.341, 0.629], [-5.036, 2.67, 0.629], [-3.777, 1.78, 0.629], [-5.036, 6.231, 0.629], [-1.259, 5.341, 0.629], [-2.518, 2.67, 0.629], [-1.259, 1.78, 0.629], [-2.518, 6.231, 0.629], [-6.294, 5.341, 0.629], [-7.553, 2.67, 0.629], [-6.294, 1.78, 0.629], [-7.553, 6.231, 0.629], [-2.518, 0.0, 1.888], [-3.777, 4.451, 1.888], [-2.518, 3.561, 1.888], [-3.777, 0.89, 1.888], [0.0, 0.0, 1.888], [-1.259, 4.451, 1.888], [0.0, 3.561, 1.888], [-1.259, 0.89, 1.888], [-5.036, 0.0, 1.888], [-6.294, 4.451, 1.888], [-5.036, 3.561, 1.888], [-6.294, 0.89, 1.888], [-1.259, 1.78, 3.147], [-2.518, 6.231, 3.147], [-1.259, 5.341, 3.147], [-2.518, 2.67, 3.147], [-6.294, 1.78, 3.147], [-7.553, 6.231, 3.147], [-6.294, 5.341, 3.147], [-7.553, 2.67, 3.147], [-3.777, 1.78, 3.147], [-5.036, 6.231, 3.147], [-3.777, 5.341, 3.147], [-5.036, 2.67, 3.147], [-3.776, 4.454, 4.396], [-1.265, 4.456, 4.402], [-0.001, 0.003, 4.404], [-2.521, 0.01, 4.398], [-3.779, 0.898, 4.411], [-5.035, 0.007, 4.398], [-5.034, 3.565, 4.402], [-1.258, 0.893, 4.409], [-6.294, 4.454, 4.405], [-6.297, 0.896, 4.412], [-0.002, 3.567, 4.404], [-2.521, 3.557, 4.403], [-3.772, 5.331, 5.648], [-7.552, 6.232, 5.655], [-2.521, 6.232, 5.643], [-1.265, 5.338, 5.65], [-5.03, 6.239, 5.656], [-1.257, 1.789, 5.673], [-5.042, 2.68, 5.669], [-6.29, 5.348, 5.667], [-3.78, 1.792, 5.676], [-7.551, 2.682, 5.67], [-6.296, 1.792, 5.676], [-2.516, 2.673, 5.681], [-3.776, 4.425, 6.9], [-1.263, 4.423, 6.895], [-5.036, 0.018, 6.922], [0.002, 0.016, 6.919], [-1.264, 0.889, 6.931], [-2.52, 0.032, 6.937], [-7.545, 3.572, 6.942], [-3.773, 0.889, 6.931], [-5.043, 3.574, 6.938], [-6.292, 4.464, 6.942], [-6.293, 0.896, 6.951], [-2.521, 3.551, 6.956], [-2.52, 6.144, 8.023], [-3.75, 5.385, 8.069], [-1.292, 5.38, 8.067], [-5.013, 6.219, 8.138], [-0.029, 6.213, 8.133], [-6.294, 1.817, 8.176], [-1.247, 1.798, 8.198], [-3.781, 1.795, 8.199], [-6.297, 5.375, 8.218], [-5.048, 2.658, 8.239], [-7.536, 2.661, 8.244], [-2.515, 2.625, 8.246], [-0.575, 0.279, 9.692], [-4.479, 0.278, 9.702], [-4.624, 4.49, 9.829], [-0.422, 4.488, 9.829], [-6.297, 2.155, 10.42], [-2.527, 2.029, 10.49], [-2.523, 4.723, 11.641], [-6.299, 4.82, 11.864], [-0.664, 6.782, 12.198], [-4.38, 6.78, 12.203], [-0.662, 3.283, 13.102], [-4.383, 3.283, 13.099], [-2.521, 1.19, 13.33], [-6.299, 1.201, 13.292], [-2.514, 5.618, 14.354], [-6.304, 5.651, 14.401], [-2.518, 3.013, 15.244], [-6.299, 3.017, 15.208], [-0.63, 0.88, 15.504], [-4.414, 0.876, 15.511], [-0.625, 4.412, 16.69], [-4.416, 4.444, 16.661], [-2.517, 6.576, 16.928], [-6.306, 6.578, 16.96], [-2.576, 2.066, 17.828], [-6.247, 2.095, 17.777], [-2.566, 4.716, 18.842], [-6.232, 4.71, 18.907], [-0.67, 6.831, 19.047], [-4.388, 6.83, 19.062]]}, "structure_relaxed_in_r2scan": {"lattice_angstrom": [[0.0, 7.121, 0.0], [-7.553, 0.0, 0.0], [3.689, 1.757, 32.116]], "species": ["Hf", "Ge", "Hf", "Ge", "Hf", "Hf", "Hf", "Hf", "Ge", "C", "C", "C", "C", "C", "C", "C", "C", "C", "C", "C", "C", "C", "C", "C", "C", "C", "C", "C", "C", "C", "C", "C", "C", "C", "C", "C", "C", "C", "C", "C", "C", "C", "C", "C", "C", "C", "C", "C", "C", "C", "C", "C", "C", "C", "C", "C", "C", "C", "C", "C", "C", "C", "C", "C", "C", "C", "C", "C", "C", "C", "C", "C", "C", "C", "C", "C", "C", "C", "C", "C", "C", "C", "C", "C", "C", "C", "C", "C", "C", "C", "C", "C", "C", "C", "C", "C", "C", "C", "C", "C", "C", "C", "C", "C", "C", "C", "C", "C", "C", "C", "C", "C", "C", "C", "C", "C", "C", "C", "C", "C", "C", "C", "C", "C", "C", "C", "C", "C", "C", "C", "C", "C", "C", "C", "C", "C", "C", "C", "C", "C", "C", "C", "C", "C", "C", "C", "C", "C", "C", "C", "C", "C", "C", "C", "C", "C", "C", "C", "C", "C", "C", "C", "C", "C", "C", "C", "C", "C", "C", "C", "C", "C", "C", "C", "C", "C", "C", "C", "C", "Ge", "Ge", "Hf", "Hf", "Hf", "Hf", "Ge", "Ge", "Hf", "Hf", "Hf", "Hf", "Ge", "Ge", "Hf", "Hf", "Ge", "Ge", "Hf", "Hf", "Hf", "Hf", "Ge", "Ge", "Hf", "Hf", "Ge", "Ge", "Hf", "Hf"], "cartesian_positions_angstrom": [[-4.328, 1.465, -12.136], [-2.459, 6.554, -11.792], [-0.532, 1.524, -11.682], [-6.23, 6.541, -11.609], [-6.189, 3.86, -10.539], [-2.323, 3.85, -10.389], [-0.802, 6.231, -9.765], [-4.159, 6.267, -9.761], [-4.232, 2.111, -9.651], [-0.18, 2.654, -9.57], [-1.015, 1.568, -9.504], [-0.012, 3.559, -8.243], [-6.279, 4.43, -8.25], [-1.274, 4.432, -8.238], [-3.765, 4.452, -8.223], [-5.009, 3.574, -8.193], [-1.267, 0.906, -8.167], [-2.53, 0.014, -8.186], [-2.534, 3.599, -8.15], [-3.805, 0.888, -8.112], [-7.514, 0.062, -8.051], [-5.068, 0.054, -8.04], [-6.292, 0.777, -7.974], [-6.294, 5.329, -6.959], [-7.553, 2.678, -6.947], [-1.265, 1.809, -6.929], [-1.266, 5.349, -6.958], [-6.29, 1.842, -6.948], [-3.772, 5.357, -6.942], [-5.029, 2.688, -6.926], [-2.519, 6.241, -6.935], [-2.52, 2.684, -6.934], [-7.554, 6.207, -6.904], [-3.772, 1.806, -6.9], [-5.039, 6.202, -6.893], [-7.557, 3.576, -5.683], [-6.296, 4.453, -5.681], [-1.261, 0.9, -5.669], [-1.262, 4.462, -5.679], [-5.033, 3.578, -5.669], [-3.77, 4.459, -5.673], [-2.52, 0.012, -5.669], [-2.516, 3.574, -5.662], [-3.779, 0.9, -5.652], [-7.551, 7.124, -5.65], [-5.04, 7.12, -5.645], [-6.294, 0.889, -5.652], [-7.557, 2.677, -4.418], [-1.262, 5.345, -4.406], [-1.257, 1.783, -4.406], [-6.295, 5.344, -4.408], [-3.778, 1.785, -4.398], [-6.297, 1.792, -4.404], [-2.516, 6.24, -4.412], [-5.036, 2.677, -4.412], [-3.771, 5.346, -4.407], [-2.517, 2.672, -4.408], [-7.555, 6.231, -4.402], [-5.033, 6.23, -4.398], [0.0, 0.0, -3.147], [-1.259, 4.451, -3.147], [0.0, 3.561, -3.147], [-1.259, 0.89, -3.147], [-5.036, 0.0, -3.147], [-6.294, 4.451, -3.147], [-5.036, 3.561, -3.147], [-6.294, 0.89, -3.147], [-2.518, 0.0, -3.147], [-3.777, 4.451, -3.147], [-2.518, 3.561, -3.147], [-3.777, 0.89, -3.147], [-6.294, 1.78, -1.888], [0.0, 6.231, -1.888], [-6.294, 5.341, -1.888], [0.0, 2.67, -1.888], [-3.777, 1.78, -1.888], [-5.036, 6.231, -1.888], [-3.777, 5.341, -1.888], [-5.036, 2.67, -1.888], [-1.259, 1.78, -1.888], [-2.518, 6.231, -1.888], [-1.259, 5.341, -1.888], [-2.518, 2.67, -1.888], [-5.036, 3.561, -0.629], [-6.294, 0.89, -0.629], [-5.036, 0.0, -0.629], [-6.294, 4.451, -0.629], [-2.518, 3.561, -0.629], [-3.777, 0.89, -0.629], [-2.518, 0.0, -0.629], [-3.777, 4.451, -0.629], [0.0, 3.561, -0.629], [-1.259, 0.89, -0.629], [0.0, 0.0, -0.629], [-1.259, 4.451, -0.629], [-3.777, 5.341, 0.629], [-5.036, 2.67, 0.629], [-3.777, 1.78, 0.629], [-5.036, 6.231, 0.629], [-1.259, 5.341, 0.629], [-2.518, 2.67, 0.629], [-1.259, 1.78, 0.629], [-2.518, 6.231, 0.629], [-6.294, 5.341, 0.629], [-7.553, 2.67, 0.629], [-6.294, 1.78, 0.629], [-7.553, 6.231, 0.629], [-2.518, 0.0, 1.888], [-3.777, 4.451, 1.888], [-2.518, 3.561, 1.888], [-3.777, 0.89, 1.888], [0.0, 0.0, 1.888], [-1.259, 4.451, 1.888], [0.0, 3.561, 1.888], [-1.259, 0.89, 1.888], [-5.036, 0.0, 1.888], [-6.294, 4.451, 1.888], [-5.036, 3.561, 1.888], [-6.294, 0.89, 1.888], [-1.259, 1.78, 3.147], [-2.518, 6.231, 3.147], [-1.259, 5.341, 3.147], [-2.518, 2.67, 3.147], [-6.294, 1.78, 3.147], [-7.553, 6.231, 3.147], [-6.294, 5.341, 3.147], [-7.553, 2.67, 3.147], [-3.777, 1.78, 3.147], [-5.036, 6.231, 3.147], [-3.777, 5.341, 3.147], [-5.036, 2.67, 3.147], [-3.778, 4.444, 4.398], [-1.26, 4.448, 4.401], [-0.004, -0.002, 4.403], [-2.518, 0.004, 4.407], [-3.779, 0.891, 4.41], [-5.034, -0.003, 4.405], [-5.041, 3.56, 4.412], [-1.259, 0.893, 4.409], [-6.299, 4.448, 4.405], [-6.295, 0.885, 4.406], [-0.002, 3.559, 4.412], [-2.518, 3.559, 4.41], [-3.774, 5.335, 5.645], [-7.548, 6.234, 5.661], [-2.519, 6.223, 5.655], [-1.261, 5.339, 5.648], [-5.039, 6.231, 5.662], [-1.26, 1.788, 5.671], [-5.04, 2.672, 5.68], [-6.295, 5.338, 5.668], [-3.779, 1.787, 5.671], [-7.551, 2.671, 5.682], [-6.295, 1.786, 5.664], [-2.52, 2.666, 5.682], [-3.778, 4.424, 6.905], [-1.263, 4.424, 6.904], [-5.042, 0.029, 6.904], [0.001, 0.028, 6.903], [-1.259, 0.904, 6.933], [-2.518, 0.058, 6.933], [-7.548, 3.575, 6.952], [-3.779, 0.901, 6.933], [-5.046, 3.574, 6.952], [-6.297, 4.463, 6.953], [-6.297, 0.906, 6.946], [-2.52, 3.549, 6.954], [-2.519, 6.142, 7.99], [-3.746, 5.407, 8.048], [-1.291, 5.406, 8.046], [-5.014, 6.234, 8.125], [-0.024, 6.234, 8.125], [-6.293, 1.824, 8.172], [-1.241, 1.795, 8.198], [-3.794, 1.792, 8.198], [-6.295, 5.382, 8.2], [-5.042, 2.668, 8.243], [-7.544, 2.669, 8.242], [-2.518, 2.635, 8.255], [-0.508, 0.31, 9.673], [-4.536, 0.313, 9.675], [-4.562, 4.463, 9.797], [-0.482, 4.46, 9.796], [-6.298, 2.173, 10.446], [-2.518, 1.979, 10.52], [-2.523, 4.718, 11.694], [-6.298, 4.784, 11.818], [-0.623, 6.78, 12.17], [-4.42, 6.767, 12.169], [-0.657, 3.298, 13.096], [-4.388, 3.289, 13.096], [-2.526, 1.172, 13.313], [-6.297, 1.192, 13.331], [-2.508, 5.677, 14.353], [-6.325, 5.68, 14.384], [-2.521, 3.043, 15.237], [-6.308, 3.062, 15.217], [-0.642, 0.917, 15.511], [-4.403, 0.899, 15.523], [-0.644, 4.446, 16.744], [-4.414, 4.471, 16.684], [-2.51, 6.596, 16.958], [-6.323, 6.608, 16.971], [-2.612, 2.098, 17.844], [-6.219, 2.112, 17.797], [-2.581, 4.71, 18.884], [-6.234, 4.71, 18.899], [-0.664, 6.83, 19.076], [-4.398, 6.844, 19.08]]}}], "notes_on_the_results": {"notes": ["the search could add or remove atoms at the chemical potentials given, as if from a reservoir, and the interface energy includes what that gained; had the two crystals been their only source, with pure elements left over, the same cells would give 3.68 J/m², or less if those elements reacted in turn"]}, "run_times": ["structure search with the learned potential PET-MAD, 3 runs (208 to 215 atoms): 827 to 1,551 s each on 16 vCPUs (AMD EPYC, Intel Xeon).", "r²SCAN relaxation in our DFT code, 3 runs (208 to 215 atoms): 509 to 771 s each on 16 vCPUs (Intel Xeon).", "r²SCAN single point in our DFT code (215 atoms): 1,480 s on 16 vCPUs (Intel Xeon).", "r²SCAN single point in our DFT code, 2 runs (208 to 209 atoms): 226 to 239 s each on 16 vCPUs (Intel Xeon)."]}